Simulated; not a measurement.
{"material": "amorphous SiO₂/largely crystalline HfO₂ with an oxide layer of 75% Be and 25% Ca", "family": "dipole layers between amorphous silica and largely crystalline hafnia", "design": {"dopant": "Be", "codopant": "Ca", "share": 25}, "added_cations_1e14_per_cm2": {"Be": 5.44, "Ca": 1.81}, "method": "Learned potentials made this structure. NEP89 quenched the two films, and PET-MAD relaxed them, and then, with every mass set to 25 u, melted the middle of the stack at 5000 K, held it at 3200 K for 4.5 ps, cooled it to 1400 K in 9 ps and then to 100 K, and relaxed it. r²SCAN at 500 eV (PAW, Γ point, dipole correction) then relaxed it for up to 12 steps, towards 0.12 eV/Å. Atoms tagged 0 stayed where the potentials put them, and those tagged 2 moved as one body. The undoped stacks' and crystalline oxides' values were calculated beforehand in the DFT code, with the same PAW files. A threshold shift is the vacuum step of a blank, which is the same stack with a layer of HfO₂, less this stack's.", "check_against_measurements": "This method missed its check: for six elements, differences between mean shifts were 0.32 V off, where 0.25 was allowed and predicting no change gives 0.44. That supports a large change's direction, and not its size. The other quantities are unchecked. No measured shift was compared for Be. No measured shift was compared for Ca.", "limits": "There is no silicon channel, gate metal or fixed charge, and the layer was put at the interface by hand. The potentials have no explicit long-range electrostatics. PET-MAD's energies favour large dipoles more than r²SCAN's do, so it probably exaggerates differences between layers. The slab's free faces can set its gap. The melt's height is fixed by an assumed volume for each oxide, which the added thickness mostly repeats.", "note": "This is one small glass. Its step scatters from glass to glass by 0.6 to 1.2 V, depending on the layer, so only the mean of many is a prediction. A state's shares are as the DFT code divides it among the atoms, and another division would give other shares.", "zero_of_the_shifts": "The blank only adds HfO₂ to HfO₂, which should shift nothing, yet its vacuum step lies 0.26 ± 0.05 V from that of the stack with no layer, for an unknown cause. So the zero of these shifts is unsure by about that much, and those from the blank were mostly more negative than the measured ones. This layer's mean shift is negative from the blank and positive from the stack with no layer, so the calculation doesn't show which way it moves a threshold.", "threshold_shift_of_all_cells_V": {"mean": -0.222, "standard_error": 0.069, "cells": 128, "mean_from_the_stack_with_no_layer": 0.042}, "r2SCAN": {"vacuum_step_hafnia_less_silica_eV": -1.299, "slab_gap_eV": 4.383, "highest_filled_state_shares": {"O": 0.94, "Si": 0.04, "Hf": 0.0, "Ca": 0.02, "Be": 0.0}, "lowest_empty_state_shares": {"O": 0.4, "Si": 0.0, "Hf": 0.6, "Ca": 0.0, "Be": 0.0}, "threshold_shift_V": 0.154, "largest_force_left_eV_per_angstrom": 0.108, "dopants": {"Be": {"effective_coordination_number": 3.34, "oxygen_bond_angstrom": 1.59, "share_of_its_oxygens_on_Si": 0.42, "share_of_its_oxygens_on_Hf": 0.84}, "Ca": {"effective_coordination_number": 3.49, "oxygen_bond_angstrom": 2.288, "share_of_its_oxygens_on_Si": 0.9, "share_of_its_oxygens_on_Hf": 0.3}}, "Si_O_Si_bridges": 40, "oxygens_on_one_Si": 16, "O_O_bonds": 0}, "structure_from_the_learned_potentials": {"cell_angstrom": [10.5, 10.5, 28.0], "elements": "O O O O O O O O O Si O O Si Si O Si Si Si O O O O O O O Si O O O O O Si O O O O O O O O O O Si Si Si O Si O O O Si O O O Si Si O O Si Si Si O Si O Si Si O O Si O Si Si O Hf O O Hf Hf Hf O O Hf Hf O O O O Hf O O O O Hf Hf Hf Hf Hf O O O O Hf Hf O O O Hf O Hf O O O Hf Hf O O Hf O O Hf O Hf O O O Hf Hf O O O O O O Hf O O O O O O O O O O Ca Be O Be Be O Ca O O O O Be O Be Be O", "tags": "0110111011010100010100100010011100100001110011011111110100010000010011112111221212211112112211111122211222221222112122222212122111112212221211111111111111111111", "positions_angstrom": [[2.528, 2.356, 7.908], [1.738, 6.587, 10.999], [8.702, 10.143, 10.895], [9.384, 2.866, 5.635], [4.328, 3.567, 12.716], [1.208, 2.042, 10.262], [1.359, 8.111, 13.126], [5.701, 1.542, 8.293], [7.665, 2.899, 9.812], [1.59, 7.887, 10.024], [9.777, 0.232, 5.905], [0.065, 8.343, 10.172], [1.121, 2.605, 8.682], [1.232, 9.632, 13.798], [4.651, 5.591, 5.365], [5.046, 5.304, 8.52], [5.757, 1.38, 6.68], [9.128, 9.067, 9.838], [10.267, 6.33, 7.721], [1.164, 0.307, 12.592], [6.161, 8.542, 8.023], [0.676, 4.146, 8.525], [7.316, 7.159, 15.077], [8.3, 8.687, 6.353], [2.06, 7.514, 8.506], [2.782, 2.344, 6.289], [5.331, 10.036, 17.355], [6.246, 7.569, 5.58], [6.214, 5.723, 7.488], [2.752, 8.954, 10.473], [4.249, 9.876, 12.506], [8.274, 4.109, 10.839], [2.756, 3.814, 5.601], [6.211, 10.37, 6.206], [9.211, 3.24, 11.847], [10.495, 1.789, 7.84], [9.468, 9.701, 8.359], [2.093, 6.323, 6.196], [4.251, 1.66, 6.067], [5.492, 8.758, 10.6], [5.707, 1.882, 10.953], [7.897, 7.896, 9.764], [6.706, 8.83, 6.526], [8.045, 3.649, 6.222], [4.08, 8.786, 11.398], [5.765, 1.405, 13.375], [3.29, 5.213, 6.184], [8.992, 5.038, 14.215], [1.471, 2.951, 12.848], [5.307, 6.521, 9.608], [5.987, 0.632, 14.824], [5.291, 3.97, 9.42], [8.84, 5.78, 16.72], [7.124, 4.86, 11.594], [1.117, 7.121, 7.235], [1.715, 1.675, 11.815], [1.428, 1.684, 5.64], [7.371, 4.934, 5.393], [9.78, 4.975, 8.487], [4.716, 2.064, 12.237], [6.162, 5.963, 5.882], [6.855, 2.518, 6.245], [9.676, 9.382, 6.789], [8.59, 4.231, 7.662], [10.389, 1.69, 6.209], [6.301, 7.912, 9.488], [3.717, 4.89, 7.714], [0.492, 8.458, 6.543], [7.948, 5.685, 15.26], [9.206, 5.128, 9.969], [6.102, 2.551, 9.525], [2.224, 6.85, 12.539], [3.531, 9.139, 22.635], [5.108, 3.695, 16.012], [10.49, 9.819, 14.844], [4.525, 5.174, 17.129], [1.782, 2.738, 22.204], [1.783, 7.987, 22.202], [10.274, 4.285, 17.332], [7.034, 6.698, 22.571], [3.304, 2.85, 17.894], [3.531, 5.323, 21.104], [5.282, 7.986, 22.203], [2.654, 9.665, 14.664], [0.561, 3.746, 15.51], [5.976, 3.132, 17.87], [7.033, 5.42, 18.92], [0.036, 0.073, 21.104], [0.016, 8.03, 18.647], [8.495, 3.362, 17.834], [0.03, 3.889, 22.628], [5.281, 9.453, 20.815], [1.948, 1.488, 18.494], [5.325, 1.271, 18.364], [5.089, 6.695, 18.354], [0.119, 9.466, 17.094], [10.065, 3.417, 13.703], [6.812, 7.828, 18.222], [0.033, 6.699, 22.571], [3.534, 1.449, 22.577], [1.783, 4.202, 20.813], [6.738, 8.681, 16.293], [3.495, 9.165, 16.831], [8.785, 9.457, 20.811], [1.784, 1.476, 20.623], [8.786, 6.728, 20.617], [8.782, 2.736, 22.197], [0.033, 9.14, 22.628], [8.99, 1.493, 18.456], [7.03, 3.887, 22.624], [5.279, 1.474, 20.617], [7.034, 1.447, 22.568], [8.704, 7.046, 18.418], [1.721, 6.85, 18.442], [5.282, 6.725, 20.619], [0.33, 2.716, 18.401], [5.281, 2.737, 22.198], [8.782, 4.206, 20.81], [8.788, 1.477, 20.615], [0.032, 5.322, 21.102], [1.785, 6.724, 20.619], [7.033, 0.071, 21.102], [0.061, 0.195, 18.939], [3.532, 3.89, 22.63], [1.925, 0.129, 17.041], [7.031, 5.322, 21.102], [3.532, 0.072, 21.108], [10.427, 5.559, 18.904], [3.583, 0.375, 19.038], [5.164, 9.716, 14.889], [4.91, 7.672, 16.49], [3.362, 5.511, 19.1], [1.785, 9.451, 20.811], [8.784, 7.989, 22.199], [7.166, 0.65, 18.914], [3.532, 6.697, 22.574], [0.033, 1.448, 22.574], [5.28, 4.204, 20.808], [3.472, 8.013, 18.558], [7.033, 9.138, 22.628], [9.42, 0.707, 16.69], [1.839, 5.08, 17.158], [7.472, 0.003, 15.086], [8.745, 8.587, 16.962], [8.01, 1.216, 12.084], [1.998, 4.301, 15.774], [3.823, 7.366, 12.267], [3.26, 4.469, 17.927], [2.894, 3.982, 13.482], [3.26, 3.805, 15.058], [5.167, 5.473, 11.854], [9.205, 1.745, 14.115], [2.346, 5.482, 13.322], [3.312, 1.497, 11.709], [5.413, 1.661, 15.923], [9.128, 0.537, 15.135], [1.678, 8.045, 16.753], [7.152, 4.038, 18.224], [3.977, 9.638, 13.93], [6.712, 4.608, 15.382]]}, "structure_after_r2SCAN": {"cell_angstrom": [10.5, 10.5, 28.0], "elements": "O O O O O O O O O Si O O Si Si O Si Si Si O O O O O O O Si O O O O O Si O O O O O O O O O O Si Si Si O Si O O O Si O O O Si Si O O Si Si Si O Si O Si Si O O Si O Si Si O Hf O O Hf Hf Hf O O Hf Hf O O O O Hf O O O O Hf Hf Hf Hf Hf O O O O Hf Hf O O O Hf O Hf O O O Hf Hf O O Hf O O Hf O Hf O O O Hf Hf O O O O O O Hf O O O O O O O O O O Ca Be O Be Be O Ca O O O O Be O Be Be O", "tags": "0110111011010100010100100010011100100001110011011111110100010000010011112111221212211112112211111122211222221222112122222212122111112212221211111111111111111111", "positions_angstrom": [[2.528, 2.356, 7.908], [1.724, 6.616, 11.049], [8.707, 10.139, 10.883], [9.384, 2.866, 5.635], [4.306, 3.875, 12.604], [1.219, 2.086, 10.247], [1.343, 8.262, 13.093], [5.701, 1.542, 8.293], [7.669, 2.898, 9.775], [1.592, 7.881, 10.023], [9.777, 0.232, 5.905], [0.067, 8.338, 10.16], [1.121, 2.605, 8.682], [1.214, 9.794, 13.719], [4.651, 5.591, 5.365], [5.046, 5.304, 8.52], [5.757, 1.38, 6.68], [9.124, 9.05, 9.828], [10.267, 6.33, 7.721], [1.143, 0.452, 12.521], [6.161, 8.542, 8.023], [0.676, 4.146, 8.525], [7.167, 7.335, 14.789], [8.3, 8.687, 6.353], [2.06, 7.514, 8.506], [2.782, 2.344, 6.289], [5.333, 10.237, 17.215], [6.246, 7.569, 5.58], [6.214, 5.723, 7.488], [2.763, 8.937, 10.459], [4.237, 9.964, 12.398], [8.206, 4.166, 10.76], [2.756, 3.814, 5.601], [6.211, 10.37, 6.206], [9.199, 3.331, 11.733], [10.495, 1.789, 7.84], [9.468, 9.701, 8.359], [2.093, 6.323, 6.196], [4.251, 1.66, 6.067], [5.519, 8.73, 10.621], [5.679, 1.966, 10.928], [7.899, 7.888, 9.756], [6.706, 8.83, 6.526], [8.045, 3.649, 6.222], [4.092, 8.79, 11.38], [5.727, 1.722, 13.342], [3.29, 5.213, 6.184], [8.866, 5.208, 14.013], [1.449, 3.139, 12.758], [5.295, 6.532, 9.577], [5.983, 0.879, 14.717], [5.303, 3.948, 9.324], [8.695, 5.983, 16.501], [7.017, 4.86, 11.511], [1.117, 7.121, 7.235], [1.718, 1.814, 11.795], [1.428, 1.684, 5.64], [7.371, 4.934, 5.393], [9.78, 4.975, 8.487], [4.712, 2.36, 12.174], [6.162, 5.963, 5.882], [6.855, 2.518, 6.245], [9.676, 9.382, 6.789], [8.59, 4.231, 7.662], [10.389, 1.69, 6.209], [6.294, 7.879, 9.48], [3.717, 4.89, 7.714], [0.492, 8.458, 6.543], [7.839, 5.881, 15.053], [9.148, 5.203, 9.932], [6.098, 2.575, 9.485], [2.196, 6.958, 12.573], [3.478, 9.416, 22.426], [4.997, 3.881, 15.891], [10.44, 10.003, 14.718], [4.488, 5.445, 16.908], [1.729, 3.015, 21.995], [1.73, 8.264, 21.993], [10.213, 4.544, 17.118], [6.981, 6.975, 22.362], [3.25, 3.146, 17.66], [3.478, 5.6, 20.895], [5.229, 8.263, 21.994], [2.632, 9.899, 14.566], [0.501, 4.03, 15.322], [5.912, 3.409, 17.754], [6.993, 5.678, 18.721], [-0.017, 0.35, 20.894], [-0.058, 8.29, 18.47], [8.434, 3.616, 17.622], [-0.023, 4.165, 22.419], [5.228, 9.73, 20.606], [1.905, 1.785, 18.277], [5.316, 1.505, 18.17], [5.02, 6.952, 18.159], [0.052, 9.712, 16.933], [10.021, 3.6, 13.558], [6.751, 8.064, 18.014], [-0.02, 6.976, 22.362], [3.481, 1.725, 22.368], [1.73, 4.479, 20.604], [6.667, 8.895, 16.095], [3.436, 9.472, 16.766], [8.732, 9.734, 20.602], [1.732, 1.753, 20.414], [8.733, 7.005, 20.407], [8.729, 3.013, 21.988], [-0.02, 9.417, 22.419], [8.949, 1.762, 18.264], [6.976, 4.164, 22.415], [5.226, 1.751, 20.408], [6.98, 1.724, 22.358], [8.64, 7.286, 18.212], [1.654, 7.11, 18.244], [5.229, 7.002, 20.41], [0.271, 2.982, 18.181], [5.228, 3.014, 21.989], [8.729, 4.482, 20.6], [8.735, 1.754, 20.406], [-0.021, 5.599, 20.893], [1.732, 7.001, 20.41], [6.98, 0.348, 20.893], [0.015, 0.469, 18.753], [3.479, 4.166, 22.421], [1.838, 0.417, 16.85], [6.978, 5.599, 20.893], [3.479, 0.348, 20.899], [10.366, 5.82, 18.677], [3.533, 0.615, 18.784], [5.147, 9.984, 14.755], [4.816, 7.938, 16.317], [3.296, 5.763, 18.884], [1.732, 9.728, 20.602], [8.731, 8.266, 21.99], [7.136, 0.904, 18.725], [3.479, 6.974, 22.365], [-0.02, 1.724, 22.365], [5.227, 4.48, 20.599], [3.414, 8.268, 18.418], [6.98, 9.415, 22.418], [9.344, 0.926, 16.527], [1.792, 5.396, 16.912], [7.455, 0.21, 14.92], [8.691, 8.766, 16.724], [8.023, 1.299, 11.95], [1.931, 4.674, 15.478], [3.816, 7.406, 12.326], [3.18, 4.766, 17.679], [2.837, 4.144, 13.365], [3.2, 3.938, 14.936], [5.601, 5.807, 12.716], [9.191, 1.931, 13.99], [2.179, 5.643, 13.481], [3.317, 1.687, 11.787], [5.46, 1.864, 15.885], [9.094, 0.72, 14.98], [1.632, 8.328, 16.605], [7.108, 4.292, 18.051], [3.944, 9.878, 13.824], [6.515, 4.854, 15.03]]}, "run_times": ["melt and quench of 2 cells with the learned potential PET-MAD, 64 runs (160 atoms): 3,147 to 11,234 s each on 4 vCPUs (AMD EPYC, Intel Xeon).", "r²SCAN relaxation, 128 runs (160 atoms): 100 to 1,109 s each on 16 vCPUs (AMD EPYC, Intel Xeon).", "HSE06 single point, 4 runs (160 atoms): 388 to 697 s each on 16 vCPUs (AMD EPYC, Intel Xeon)."]}